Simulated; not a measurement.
{"step": "HfCp2(NH)Cl* + H* → HfCp2(NH)* + HCl*", "abbreviations": {"Cp": "cyclopentadienyl, C5H5"}, "face": "HfN(100)", "about": "Part of a network of reactions for the thermal atomic layer deposition of HfN on itself. The slab was cut from the crystal at rev-vdW-DF2's lattice (a = 4.529 Å), and is 6.9 Å thick, with its lowest 50% of atoms held and Hf and N outermost. In rev-vdW-DF2 it had the lowest surface energy of 6 endings with the film's own formula, of 6 low-index faces that aren't polar, each in its smallest cell. In rev-vdW-DF2's tests of this slab with Cl, CO and an adatom, a finer k-mesh than the energies' moved an energy of adsorption by up to 0.02 eV (1.1%), a wider cell (where the site was the same) by 0.01 eV (0.6%), and more held layers by 0.07 eV (3.0%), where the percentages are of those energies' mean size. Its low work function can bring the program's warning of density in the vacuum, but 7.5 Å more vacuum moved the energies of NH₃, NH₂ and Br by at most 0.001 eV (0.1% of their binding). Vibrations are taken on a rigid slab, so by the reduced mass the stretch of a bond to one of its N, other than H's, can be a quarter or more too low.", "method": "Plane-wave PAW DFT in our DFT code. rev-vdW-DF2 made the structures and vibrations, from starts that learned potentials proposed, and r²SCAN+rVV10, optB88-vdW and RPBE are single points on those structures. optB88-vdW is close kin to rev-vdW-DF2, so their agreement shows little, and RPBE has no dispersion, so it binds large fragments too weakly. A star marks what is adsorbed. Each fragment is alone in its cell on a clean face, where a film that grows is crowded and rough. Energies are electronic, with no zero-point energy unless they say so. The slab is Hf60N60, with its lowest 60 atoms held, in a cell of 1.54 nm² by 27.5 Å, with a dipole correction. Its k-mesh is 2×2 shifted for structures and 3×3 shifted for energies, which are extrapolated from a Gaussian smearing of 0.2 eV. Each energy had a search for lower electronic states. rev-vdW-DF2's also tested for a magnet, and the other methods have spin only where it found one. Wavenumbers are with the slab held still, so by the reduced mass the stretch of a bond to one of its atoms is too low, by up to about half where that atom is much the lighter. Reactants and products are each at their lowest found, and apart, from runs that aren't among those timed here. Atoms count as bonded within 1.22 times the sum of their covalent radii plus 0.1 Å, and hollows of different stacking aren't told apart.", "search": "The learned potential PET-MAD began 36 scans and 80 guesses with the bonds half made, and refined the lowest. A second search began from a low pose of HfCp2(NH)Cl* that DFT had relaxed. DFT tried 1 of the lowest paths, and a lower one may exist. Moves between sites and conformers are taken to be faster than the step. One calculator jumped between all these structures, which is the likely cause of any warning on its trajectory's energy.", "known_errors": ["Against 15 barriers of small molecules on Ru, Rh, Ir and NiAl, derived from measurements (three are those of functionals that match molecular beams, one of them RPBE), the mean absolute error was 0.41 eV (46% of the mean size) in rev-vdW-DF2, 0.50 (55%) in r²SCAN+rVV10, 0.35 (39%) in optB88-vdW and 0.16 (18%) in RPBE. On average rev-vdW-DF2 put the 7 from the gas 0.56 eV (77%) too low, the 5 splittings on the surface 0.29 eV (31%) too low and the 3 recombinations 0.28 eV (22%) too high. In rev-vdW-DF2, 29 differences between them of over 0.2 eV (0.87 on average) were 58% off, and 86% had the right sign. So rev-vdW-DF2 missed our pass mark (0.2 eV and 25%, with differences under 50% off and 85% right in sign). RPBE met it. Trends between faces are barely tested. No measured case had a halogen, a precursor or a large ligand, or was on Mo or a silicide.", "In all 26 whole reactions that were checked against tabulated enthalpies (of metal halides, carbonyls and RuO₄), all four methods put the way from the gaseous precursor to the film too far uphill, by a mean 1.6 to 1.9 eV a molecule (47% to 57% of the mean size). Their spread doesn't show this error, and how it's shared among the steps is unknown.", "A random 162 steps were searched again on PET-MAD alone, about three times as hard and from another seed. In rev-vdW-DF2 its top was over 0.1 eV lower (about 14% of a typical barrier) in 24, and that much higher in 11. Only 10 of the lower ones were converged saddles that lead to the products, and those were at most 0.5 eV lower.", "As a test of the program alone, VASP made r²SCAN+rVV10 single points on the same structures for 1099 steps of smaller fragments without spin. Its barriers differed from our DFT code's by a mean 0.004 eV (0.6% of their mean size), and by at most 0.03."], "outcome": "On the lowest proposed path DFT couldn't converge this step's saddle, so the barrier is only an estimate, which may be too high or too low. The top is no stationary point: DFT relaxed it with its reacting coordinates held where PET-MAD's path was highest, and with springs on any other bond within the adsorbate that was about to part. Its distances from the slab were held too, as a first relaxation slid away from that point or was otherwise unsound. ", "in_rev-vdW-DF2": {"apart": {"HfCp2(NH)Cl*": "Hf to 4 Hf and 1 N; C to 1 Hf (×2); Cl to 1 Hf; N to 1 Hf", "H*": "H to 1 Hf", "HfCp2(NH)*": "Hf to 4 Hf and 1 N; C to 1 Hf (×3); N to 1 Hf"}, "at_the_top": {"bonds_to_the_slab_Å": {"Cl22–Hf(s)": [2.93], "N23–Hf(s)": [2.07]}, "own_bonds_Å": {"Hf1–C2": 2.5, "Hf1–C4": 2.5, "C2–C4": 1.41, "Hf1–C6": 2.48, "C4–C6": 1.43, "Hf1–C8": 2.49, "C6–C8": 1.42, "Hf1–C10": 2.47, "C2–C10": 1.42, "C8–C10": 1.43, "Hf1–C12": 2.48, "Hf1–C14": 2.45, "C12–C14": 1.42, "Hf1–C16": 2.46, "C14–C16": 1.43, "Hf1–C18": 2.51, "C16–C18": 1.42, "Hf1–C20": 2.51, "C12–C20": 1.42, "C18–C20": 1.42, "Hf1–N23": 2.05, "Cl22–H25": 1.29}, "bader_charge_e": -0.74, "bader_charges_e": {"Hf1": 1.79, "C2": -0.14, "C4": -0.15, "C6": -0.18, "C8": -0.15, "C10": -0.18, "C12": -0.16, "C14": -0.15, "C16": -0.18, "C18": -0.14, "C20": -0.14, "Cl22": -0.4, "N23": -1.44}, "work_function_eV": {"clean": 2.87, "with_it": 2.82}, "d_band_centre_of_the_bonded_atoms_when_clean_eV": 1.44, "moment_of_the_cell_μB": 0.96, "largest_move_of_a_slab_atom_Å": 0.39, "wavenumbers_cm-1": "422i 336i 17i 24 34 36 43 57 61 79 81 95 110 115 132 243 254 281 285 288 297 328 432 579 593 600 605 644 701 736 757 759 772 777 808 821 830 833 840 849 855 868 871 972 999 1000 1002 1031 1049 1054 1056 1113 1119 1229 1246 1347 1348 1358 1360 1413 1416 1419 1422 2614 3099 3116 3127 3128 3134 3138 3141 3145 3150 3156 3284"}}, "notes": ["HCl* has no energy, as it relaxed to Cl* + H*.", "Whatever has over nine atoms other than H is in a wider cell than the rest. Each energy is taken against its own cell's clean slab."], "doubts": ["Some of these results are doubtful; see the notes after them."], "notes_on_the_results": {"doubts": ["HfCp2(NH)* has a ring that lies on the slab, and holds its Hf by only one carbon, so it's well on the way to splitting."]}, "run_times": ["a search for a fragment's poses with the learned potential PET-MAD (144 atoms): 1,736 s on 16 vCPUs (Intel Xeon).", "a search for a step's saddles with the learned potential PET-MAD, 2 runs (145 atoms): 4,617 to 6,493 s each on 16 vCPUs (AMD EPYC, Intel Xeon).", "rev-vdW-DF2 search for a saddle and its ends in our DFT code, with the learned potential PET-MAD choosing the steps, 2 runs (145 atoms): 5,485 to 13,510 s each on 16 vCPUs (Intel Xeon).", "rev-vdW-DF2 relaxation of a slab in our DFT code (120 atoms): 125 s on 16 vCPUs (AMD EPYC).", "a run of our DFT code that needed more memory (120 atoms): 345 s on 16 vCPUs (AMD EPYC).", "rev-vdW-DF2 single point on a slab in our DFT code, with a search for lower electronic states, 2 runs (120 to 145 atoms): 639 to 1,102 s each on 32 vCPUs (AMD EPYC, Intel Xeon).", "r²SCAN+rVV10 single point on a slab in our DFT code, with a search for lower electronic states (120 atoms): 994 s on 16 vCPUs (Intel Xeon).", "optB88-vdW single point on a slab in our DFT code, with a search for lower electronic states (120 atoms): 323 s on 16 vCPUs (Intel Xeon).", "RPBE single point on a slab in our DFT code, with a search for lower electronic states (120 atoms): 226 s on 16 vCPUs (Intel Xeon).", "rev-vdW-DF2 single point on a slab in our DFT code, with a search for lower electronic states (120 atoms): 122 s on 16 vCPUs (AMD EPYC).", "rev-vdW-DF2 relaxation of a held top in our DFT code, with the learned potential PET-MAD choosing the steps, 2 runs (145 atoms): 620 to 1,503 s each on 16 vCPUs (AMD EPYC, Intel Xeon).", "r²SCAN+rVV10 single point on a slab in our DFT code, with a search for lower electronic states (145 atoms): 2,466 s on 32 vCPUs (Intel Xeon).", "optB88-vdW single point on a slab in our DFT code, with a search for lower electronic states (145 atoms): 624 s on 32 vCPUs (AMD EPYC).", "RPBE single point on a slab in our DFT code, with a search for lower electronic states (145 atoms): 434 s on 32 vCPUs (AMD EPYC).", "rev-vdW-DF2 force constants of an adsorbate by finite differences in our DFT code, 5 runs (145 atoms): 2,940 to 5,445 s each on 16 vCPUs (AMD EPYC, Intel Xeon)."]}